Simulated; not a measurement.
{"formula": "(H3O)Ag(HSO4)2", "space_group": "P2_1/c", "property": "effective masses", "method": {"name": "r²SCAN+rVV10 without spin–orbit coupling or phonons, as the bare bands' conductivity masses, averaged over each edge's carriers at 300 K", "program": "The DFT code and BoltzTraP2 26.3.1", "known_error": "We have no test on bands as narrow as its holes', whose masses depend strongly on the functional, and whose real carriers often hop as small polarons, while in our tests the electrons' masses of 12 semiconductors were 8% off HSE06's."}, "notes": ["A carrier's mass is the harmonic mean over directions.", "The distance to the next band is the least at one k-point, among the states within 0.1 eV of the edge.", "Values are capped at 50 mₑ. A heavier mass is only rough, and the interpolation's noise can make it far too light.", "Coordinates of k are in the reciprocal axes of the conventional cell.", "The remaining notes are on the crystal's structure and ground state.", "r²SCAN+rVV10 puts Cu's and Ag's filled d levels too high, so such a compound's gap is typically 0.8 to 1.5 eV too narrow, and can close."], "structure": {"cell": {"a": 6.819, "b": 12.979, "c": 8.057, "beta": 104.53}, "sites": [["Ag", "4e", 0.1003, 0.0354, 0.2765], ["H", "4e", 0.1542, 0.7207, 0.9618], ["H", "4e", 0.3217, 0.224, 0.5356], ["H", "4e", 0.359, 0.572, 0.4801], ["H", "4e", 0.4463, 0.2037, 0.2021], ["H", "4e", 0.4728, 0.1696, 0.71], ["S", "4e", 0.0033, 0.6948, 0.6217], ["S", "4e", 0.3941, 0.5229, 0.2326], ["O", "4e", 0.0863, 0.1147, -0.0012], ["O", "4e", 0.0854, 0.6541, 0.795], ["O", "4e", 0.1398, 0.2194, 0.381], ["O", "4e", 0.1934, 0.7406, 0.5741], ["O", "4e", 0.2358, 0.0063, 0.5856], ["O", "4e", 0.2803, 0.5752, 0.357], ["O", "4e", 0.45, 0.2317, 0.633], ["O", "4e", 0.4621, 0.0987, 0.3022], ["O", "4e", 0.503, 0.0676, 0.8246]], "relaxed_in": "r²SCAN+rVV10", "starting_structure": "a calculated one from the Materials Project"}, "values": {"electron_mass_mₑ": 0.56, "electron_masses_by_direction_mₑ": {"at 9° from [101]": 0.54, "along b": 0.56, "at 19° from [10−1]": 0.59}, "electron_density_of_states_mass_mₑ": 0.56, "effective_density_of_conduction_states_at_300_K_per_cm3": 1e+19, "conduction_bottom_at": "Γ", "distance_to_the_next_conduction_band_eV": 0.65, "hole_mass_mₑ": 18, "hole_masses_by_direction_mₑ": {"along c": 8.0, "along b": 26, "normal to the bc plane": "over 50"}, "hole_density_of_states_mass_mₑ": 16, "effective_density_of_valence_states_at_300_K_per_cm3": 1.6e+21, "valence_top_at": "near k = (0.5, 0.28, 0)", "distance_to_the_next_valence_band_eV": 0.0}, "ground_state": {"method": "r²SCAN+rVV10", "program": "dft", "energy_above_hull_meV_per_atom": 1, "magnetic_order": "none"}, "notes_on_the_results": {"notes": ["Holes, whose edge lies at a point near k = (0.5, 0.28, 0): 7.99 mₑ along c, 26.0 along b and 330 normal to the bc plane, with a harmonic mean of 18.0. Their density-of-states mass, with all bands and valleys, is 16.3 mₑ. At the edge's own wavevector, the next band lies 0.02 eV lower. Among the states within 0.1 eV of the edge, that vertical distance falls to zero."]}, "run_times": {"this_property": ["r²SCAN+rVV10 single point with band energies, 6 runs (68 atoms, 20 k-points): from 21 s (bands at 32 k-points) to 3.1 min (bands at 320 k-points) on 16 vCPUs (AMD EPYC), summing to 8.6 min.", "BoltzTraP2, band interpolation and Boltzmann transport (68 atoms, 14 bands, 445 irreducible k-points): 28 s on 4 vCPUs (AMD EPYC).", "Together these used 2.3 vCPU-hours."]}}